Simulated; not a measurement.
{"formula": "BaSrSn3", "space_group": "Cmcm", "property": "Bader charges", "method": {"name": "r²SCAN, with Bader's analysis of the density", "program": "our DFT code", "known_error": "In our tests on over 100 crystals, our DFT code's and VASP's mean charges of an element differed by 0.01 e in the median, and by about 0.3 e at most, in perchlorates, where our DFT code's match a calculation with all the electrons."}, "notes": ["Sites are numbered by element in the order of the structure's list, and are given only where an element's atoms differ by 0.05 e or more.", "A Bader charge is not an oxidation state: in a salt it's usually smaller, and in an alloy it also counts how the atoms share the space.", "Our own script averages the atoms' charges, and gives any maximum of the density on a bond between two like atoms of a non-metal or metalloid to those atoms.", "Electrons between the atoms, as in an electride, count as an atom's unless the density has a maximum there.", "The values leave out spin–orbit coupling."], "structure": {"cell": {"a": 5.049, "b": 31.035, "c": 4.611}, "sites": [["Ba", "4c", 0, 0.0776, 0.25], ["Sr", "4c", 0, 0.7961, 0.25], ["Sn", "4c", 0, 0.3736, 0.25], ["Sn", "4c", 0, 0.4726, 0.25], ["Sn", "4c", 0, 0.685, 0.25]], "relaxed_in": "r²SCAN", "starting_structure": "a calculated one from the Alexandria database"}, "values": {"mean_charges_e": {"Ba": 1.28, "Sr": 1.35, "Sn": -0.88}, "charges_of_unlike_sites_e": {"Sn1": -0.81, "Sn2": -0.61, "Sn3": -1.21}, "mean_basin_volumes_Å3": {"Ba": 31.1, "Sr": 22.6, "Sn": 42.3}}, "ground_state": {"method": "r²SCAN", "program": "our DFT code", "energy_above_hull_meV_per_atom": 55, "magnetic_order": "none"}, "run_times": {"this_property": ["Our DFT code, r²SCAN single point with Bader charges (10 atoms, 240 k-points): 38 s on 4 vCPUs (AMD EPYC)."]}}